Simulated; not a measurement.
{"formula": "TiNb3O6", "space_group": "R-3", "property": "point defect", "of": {"defect": "S on O's site", "site": ["O", "18f", 0.0273, 0.2068, 0.6731]}, "method": {"name": "HSE06 supercell at one k-point, with the atoms held where r²SCAN left them after a search in PBEsol, and corrected for its size", "program": "VASP 6.6.1, with our DFT code for the band gap and the permittivities, and pydefect 0.10.1 for the correction", "known_error": "This sort of defect wasn't checked systematically, but donors' levels deeper than 0.1 eV were 0.3 eV from measured ones on average, and anion vacancies' 0.5 eV."}, "notes": ["VASP then ran HSE06 on one of the defect's structures and on the perfect cell, with the atoms held. Those are the states that were stable in r²SCAN or might become so, and the hybrid hasn't tested any other charge. The valence-band top is the perfect cell's highest level, moved by r²SCAN's step from its k-point to the true top, and the gap of 1.4 eV is HSE06's by our DFT code.", "An electron that might trap itself beside it wasn't sought. Only the nearest neighbours are listed, so longer bonds may be left out."], "values": {"host_band_gap_eV": 1.36, "stable_charges": [0], "transition_levels": []}, "structure": {"cell": {"a": 7.924, "c": 14.418}, "sites": [["Ti", "6c", 0, 0, 0.2264], ["Nb", "18f", 0.0215, 0.2172, 0.4222], ["O", "18f", 0.0273, 0.2068, 0.6731], ["O", "18f", 0.0759, 0.237, 0.1664]], "relaxed_in": "r²SCAN", "starting_structure": "a calculated one from the Materials Project"}, "ground_state": {"method": "r²SCAN", "program": "our DFT code", "energy_above_hull_meV_per_atom": 0, "magnetic_order": "none"}, "notes_on_the_results": {"notes": ["Charges from +2 to −2 were calculated, in a supercell of 80 atoms whose images lie 10.3 Å apart. There, at one mean-value k-point, away from Γ, VASP relaxed 14 defect structures with PBEsol, and then, with r²SCAN, the best at each charge that the defect held. A relaxation stops, often at its first step in the second functional, once it is predicted to gain under 4 meV more in the first or 8 meV in the second, and that gain is counted. One that runs out of steps may have up to 50 meV left. The size correction (after Kumagai and Oba) uses a static permittivity of 17 to 25 by axis. Of two sites it is on the one that is lowest at a charge of 0, by 0.29 eV in PBEsol. Its other charges were started only there, and on another site its levels may differ.", "The defect is neutral at every Fermi level, with no level found in the gap. No positive state was found to be stable in the gap. No negative state was found to be stable in the gap.", "Counting from the valence-band top, the study from r²SCAN's energies, in the same gap, has no level in the gap.", "At a charge of 0, it has 3 Nb at 2.31 to 2.60 Å and 1 Ti at 2.54 Å, where O had 3 Nb at 2.07 to 2.21 Å and 1 Ti at 2.12 Å, and lies 0.6 Å off the site.", "The remaining notes are on the crystal's structure and ground state.", "At its size, the gap in r²SCAN is typically 20 to 40% too narrow, by our tests, and can be under half the real one."]}, "run_times": {"this_property": ["Our DFT code, r²SCAN single point (20 atoms, 50 k-points): 8 s on 4 vCPUs (AMD EPYC).", "Our DFT code, HSE06 single point (20 atoms, 4×4×4 k-mesh): 51 s on 16 vCPUs (AMD EPYC).", "Our DFT code, r²SCAN single point with band energies (20 atoms, 80 k-points, bands at 4 k-points): 9 s on 4 vCPUs (AMD EPYC).", "Our DFT code, r²SCAN DFPT Γ-point phonons, permittivity and Born charges with their ground state (20 atoms, 80 k-points, 80-point k-mesh for the density and further k-points of its own for the field's response): 44 s on 16 vCPUs (AMD EPYC).", "pydefect, finite-size charge corrections, 12 runs: 2 to 3 s each on 4 vCPUs, summing to 27 s.", "Its runs, timed or not, include those on the perfect crystal, and the semilocal search for the defect's structures."]}}